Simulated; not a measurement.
{"formula": "Bi2NpO6", "space_group": "Pnnm", "property": "effective masses", "method": {"name": "r²SCAN without spin–orbit coupling or phonons, as the bare bands' conductivity masses, averaged over each edge's carriers at 300 K", "program": "The DFT code and BoltzTraP2 26.3.1"}, "notes": ["A carrier's mass is the harmonic mean over directions.", "The distance to the next band is the least at one k-point, among the states within 0.1 eV of the edge.", "A density-of-states mass is that of one band with both spins which would hold as many carriers.", "The moments are held in their order, which a real crystal may have lost at 300 K. Another order, even of nearly the same energy, can halve or double a heavy mass.", "Values are capped at 50 mₑ. A heavier mass is only rough, and the interpolation's noise can make it far too light.", "In reality an actinide's 5f bands are much changed by spin–orbit coupling and by correlation, which are left out, so the figures for any edge that is made of them are only a rough guide.", "Coordinates of k are in the reciprocal axes of the conventional cell.", "The remaining notes are on the crystal's structure and ground state.", "A partly filled 5f shell has several states in r²SCAN, and a calculation can end in one that is up to 0.1 eV per atom above the lowest, with another gap and another ranking of the magnetic orders.", "The ground state's moments on neptunium are the spins alone, without the orbital moments that spin–orbit coupling brings. The real moments on neptunium, and their order, may be quite different, or they may vanish.", "r²SCAN puts the filled 5f levels of neptunium too high and the empty ones too low, so the real gap may be much wider than r²SCAN's, as it was by 1.5 to 2 eV in our tests of three dioxides.", "With spin–orbit coupling a gap in r²SCAN is usually too narrow, so it needn't be nearer the real one than the gap without.", "r²SCAN can choose the wrong magnetic order, or give one to a crystal that really has none."], "caution": "Some of these results are doubtful; see the notes after them.", "structure": {"cell": {"a": 4.968, "b": 6.054, "c": 10.138}, "sites": [["Bi", "4e", 0, 0, 0.2023], ["Np", "2c", 0, 0.5, 0], ["O", "4g", 0.211, 0.2475, 0], ["O", "8h", 0.23, 0.6586, 0.1607]], "relaxed_in": "r²SCAN", "starting_structure": "a calculated one from the Open Quantum Materials Database"}, "values": {"electron_mass_mₑ": 6.7, "electron_masses_by_direction_mₑ": {"along a": 3.8, "along c": 7.6, "along b": 21}, "electron_density_of_states_mass_mₑ": 6.2, "effective_density_of_conduction_states_at_300_K_per_cm3": 3.9e+20, "conduction_bottom_at": "zone-boundary point k = (0.5, 0, 0.5)", "distance_to_the_next_conduction_band_of_its_spin_eV": 0.0, "distance_to_the_conduction_bottom_of_the_other_spin_eV": 0.11, "hole_mass_mₑ": "over 50", "hole_masses_by_direction_mₑ": {"along a": 37, "along b": "over 50", "along c": "over 50"}, "hole_density_of_states_mass_mₑ": 19, "effective_density_of_valence_states_at_300_K_per_cm3": 2.1e+21, "valence_top_at": "Γ", "distance_to_the_next_valence_band_of_its_spin_eV": 0.0, "distance_to_the_valence_top_of_the_other_spin_eV": 0.28}, "ground_state": {"method": "r²SCAN", "program": "dft", "energy_above_hull_meV_per_atom": 69, "magnetic_order": "ferromagnetic", "kind_of_order_is_decided_in_this_method": false}, "notes_on_the_results": {"notes": ["Two bands of one spin meet at the conduction bottom, to within 5 meV.", "Holes, whose edge lies at Γ: 36.9 mₑ along a, 170 along b and 170 along c, with a harmonic mean of 78. Their density-of-states mass, that of one band with both spins which would hold as many carriers as all their valleys do, is 19.4 mₑ. At the edge's own wavevector, the next band of its spin lies 0.04 eV lower. Among the states within 0.1 eV of the edge, that vertical distance falls to zero. The other spin's edge lies about 0.28 eV lower.", "HSE06 puts the valence top in the other spin, so the holes' masses may differ from these.", "The gap of these bands, 1.75 eV, is well under HSE06's, 2.92, so their edges may be other states than the real ones, or have other shapes.", "The remaining notes are on the crystal's structure and ground state.", "The crystal lies 69 meV per atom above another structure of this formula, one built by analogy with a form of Bi₂MoO₆, in space group Pca2_1.", "The magnetic order is undecided, since the lowest states are too close to rank with confidence.", "The gap depends on the order: in r²SCAN and on the same k-points, another state, with opposed spins and no net moment, has a gap that is 0.09 eV wider."], "on_the_method": {"known_error": "We have no test on magnets or on bands as narrow as its electrons' and holes', whose masses depend strongly on the functional, and whose real carriers often hop as small polarons."}}, "run_times": {"this_property": ["r²SCAN single point with band energies, 6 runs (18 atoms, 120 k-points, spin-polarised): from 24 s (bands at 42 k-points) to 2.5 min (bands at 219 k-points) on 16 vCPUs, summing to 7.2 min.", "BoltzTraP2, band interpolation and Boltzmann transport (18 atoms, 16 bands, 243 irreducible k-points): 5 s on 4 vCPUs (AMD EPYC).", "Together these used 1.9 vCPU-hours."]}}